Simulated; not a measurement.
{"formula": "RhSe2", "space_group": "Pa-3", "property": "cell", "units": {"volume": "Å³ per atom", "a": "Å"}, "notes": ["A calculated cell leaves out zero-point and thermal expansion, unless its method names them.", "The starting structure is a calculated one from the Materials Project, with 12 atoms in the primitive cell.", "Each ground state has the lowest of a few collinear magnetic orders, which needn't be the real crystal's.", "A method without structure_from relaxed the crystal itself. Its time sums all of its runs on this crystal, with any search of magnetic orders. A method with structure_from starts from that ground state, whose runs its time leaves out, and so does one with relaxed_again_from, which then relaxes the crystal by its own method. Runs on elements and free atoms, which many crystals share, are mostly left out too. Machines differ, so like runs' times can differ severalfold. K-points are counted before symmetry."], "calculated": {"the local density approximation": [{"method": "LDA", "program": "our DFT code", "values": {"volume": 17.54, "a": 5.948}, "magnetic_order": "none", "vCPU_hours": 0.43, "longest_run": "Our DFT code, LDA single point (24 atoms, 128 k-points, spin-polarised, light settings): 39 s on 16 vCPUs (AMD EPYC)"}], "GGAs": [{"method": "AM05", "program": "VASP 6.6.1", "values": {"volume": 17.86, "a": 5.984}, "magnetic_order": "none"}, {"method": "BLYP", "program": "our DFT code", "values": {"volume": 20.16, "a": 6.231}, "magnetic_order": "none", "vCPU_hours": 0.25, "longest_run": "Our DFT code, BLYP single point (24 atoms, 64 k-points, spin-polarised, light settings): 36 s on 4 vCPUs (AMD EPYC)"}, {"method": "PBE", "program": "VASP 6.6.1", "values": {"volume": 18.77, "a": 6.085}, "magnetic_order": "none"}, {"method": "PBE", "program": "our DFT code", "values": {"volume": 18.75, "a": 6.082}, "magnetic_order": "none", "vCPU_hours": 0.21, "longest_run": "Our DFT code, PBE single point (24 atoms, 64 k-points, spin-polarised, light settings): 32 s on 4 vCPUs (AMD EPYC)"}, {"method": "PBEsol", "program": "our DFT code", "values": {"volume": 17.9, "a": 5.989}, "magnetic_order": "none", "vCPU_hours": 0.43, "longest_run": "Our DFT code, PBEsol single point (24 atoms, 128 k-points, spin-polarised, light settings): 26 s on 16 vCPUs (AMD EPYC)"}, {"method": "PBEsol", "program": "VASP 6.6.1", "values": {"volume": 17.93, "a": 5.992}, "magnetic_order": "none"}, {"method": "revPBE", "program": "our DFT code", "values": {"volume": 19.06, "a": 6.116}, "magnetic_order": "none", "vCPU_hours": 0.24, "longest_run": "Our DFT code, revPBE single point (24 atoms, 64 k-points, spin-polarised, light settings): 51 s on 4 vCPUs (AMD EPYC)"}, {"method": "RPBE", "program": "our DFT code", "values": {"volume": 19.2, "a": 6.13}, "magnetic_order": "none", "vCPU_hours": 0.23, "longest_run": "Our DFT code, RPBE single point (24 atoms, 64 k-points, spin-polarised, light settings): 52 s on 4 vCPUs (AMD EPYC)"}], "GGAs with dispersion forces": [{"method": "BEEF-vdW", "program": "VASP 6.6.1", "values": {"volume": 19.3, "a": 6.141}, "magnetic_order": "none"}, {"method": "optB86b-vdW", "program": "VASP 6.6.1", "values": {"volume": 18.49, "a": 6.054}, "magnetic_order": "none"}, {"method": "optB88-vdW", "program": "VASP 6.6.1", "values": {"volume": 18.96, "a": 6.105}, "magnetic_order": "none"}, {"method": "PBE+D3", "program": "our DFT code", "values": {"volume": 18.12, "a": 6.013}, "magnetic_order": "none", "vCPU_hours": 0.23, "longest_run": "Our DFT code, PBE+D3 single point (24 atoms, 64 k-points, spin-polarised, light settings): 31 s on 4 vCPUs (AMD EPYC)"}, {"method": "rev-vdW-DF2", "program": "VASP 6.6.1", "values": {"volume": 18.52, "a": 6.057}, "magnetic_order": "none"}, {"method": "revPBE+D3", "program": "our DFT code", "values": {"volume": 17.82, "a": 5.98}, "magnetic_order": "none", "vCPU_hours": 0.45, "longest_run": "Our DFT code, revPBE+D3 single point (24 atoms, 128 k-points, spin-polarised, light settings): 42 s on 16 vCPUs (AMD EPYC)"}, {"method": "rVV10", "program": "VASP 6.6.1", "values": {"volume": 19.59, "a": 6.172}, "magnetic_order": "none"}, {"method": "vdW-DF-cx", "program": "VASP 6.6.1", "values": {"volume": 18.18, "a": 6.019}, "magnetic_order": "none"}, {"method": "vdW-DF2", "program": "VASP 6.6.1", "values": {"volume": 21.13, "a": 6.33}, "magnetic_order": "none"}, {"method": "vdW-DF3-opt2", "program": "VASP 6.6.1", "values": {"volume": 18.44, "a": 6.049}, "magnetic_order": "none"}], "meta-GGAs": [{"method": "LAK", "program": "VASP 6.6.1", "values": {"volume": 19.79, "a": 6.193}, "magnetic_order": "none"}, {"method": "MS2", "program": "VASP 6.6.1", "values": {"volume": 18.04, "a": 6.004}, "magnetic_order": "none"}, {"method": "OFR2", "program": "VASP 6.6.1", "values": {"volume": 18.09, "a": 6.01}, "magnetic_order": "none"}, {"method": "revTPSS", "program": "VASP 6.6.1", "values": {"volume": 18.11, "a": 6.013}, "magnetic_order": "none"}, {"method": "r²SCAN", "program": "our DFT code", "values": {"volume": 18.45, "a": 6.049}, "magnetic_order": "none", "vCPU_hours": 0.35, "longest_run": "Our DFT code, r²SCAN single point (24 atoms, 64 k-points, spin-polarised, light settings): 20 s on 16 vCPUs (AMD EPYC)"}, {"method": "r²SCAN", "program": "VASP 6.6.1", "values": {"volume": 18.44, "a": 6.049}, "magnetic_order": "none"}, {"method": "r²SCAN", "program": "ABINIT 10.8.3", "values": {"volume": 18.5, "a": 6.055}, "magnetic_order": "none"}, {"method": "r²SCAN+D3", "program": "our DFT code", "values": {"volume": 18.16, "a": 6.018}, "magnetic_order": "none", "vCPU_hours": 0.41, "longest_run": "Our DFT code, r²SCAN+D3 single point (24 atoms, 64 k-points, spin-polarised, light settings): 20 s on 16 vCPUs (AMD EPYC)"}, {"method": "r²SCAN+D4", "program": "our DFT code", "values": {"volume": 18.23, "a": 6.026}, "magnetic_order": "none", "vCPU_hours": 0.46, "longest_run": "Our DFT code, r²SCAN+D4 single point (24 atoms, 64 k-points, spin-polarised, light settings): 29 s on 16 vCPUs (Intel Xeon)"}, {"method": "r²SCAN+rVV10", "program": "our DFT code", "values": {"volume": 18.23, "a": 6.025}, "magnetic_order": "none", "vCPU_hours": 0.4, "longest_run": "Our DFT code, r²SCAN+rVV10 single point (24 atoms, 64 k-points, spin-polarised, light settings): 24 s on 16 vCPUs (Intel Xeon)"}, {"method": "r²SCAN-L", "program": "VASP 6.6.1", "values": {"volume": 18.82, "a": 6.09}, "magnetic_order": "none"}, {"method": "SCAN", "program": "VASP 6.6.1", "values": {"volume": 18.23, "a": 6.026}, "magnetic_order": "none"}], "hybrid functionals": [{"method": "B3LYP", "program": "our DFT code", "values": {"volume": 19.39, "a": 6.15}, "magnetic_order": "ferromagnetic", "vCPU_hours": 9.0, "longest_run": "Our DFT code, B3LYP relaxation (12 atoms, 54 k-points, spin-polarised, 5 steps): 11 min on 16 vCPUs (Intel Xeon)"}, {"method": "HSE06", "program": "our DFT code", "values": {"volume": 18.25, "a": 6.027}, "magnetic_order": "ferromagnetic", "vCPU_hours": 10, "longest_run": "Our DFT code, HSE06 single point (12 atoms, 54 k-points, spin-polarised): 12 min on 16 vCPUs (Intel Xeon)"}, {"method": "HSE06+D3", "program": "our DFT code", "values": {"volume": 17.42, "a": 5.935}, "magnetic_order": "ferromagnetic", "vCPU_hours": 4.6, "longest_run": "Our DFT code, HSE06+D3 relaxation (12 atoms, 54 k-points, spin-polarised, 5 steps): 3.3 min on 16 vCPUs (AMD EPYC)"}, {"method": "HSEsol", "program": "our DFT code", "values": {"volume": 17.49, "a": 5.943}, "magnetic_order": "none", "vCPU_hours": 7.7, "longest_run": "Our DFT code, HSEsol relaxation (12 atoms, 54 k-points, spin-polarised, 5 steps): 5.7 min on 16 vCPUs (Intel Xeon)"}, {"method": "PBE0", "program": "our DFT code", "values": {"volume": 18.13, "a": 6.014}, "magnetic_order": "ferromagnetic", "vCPU_hours": 8.8, "longest_run": "Our DFT code, PBE0 relaxation (12 atoms, 54 k-points, spin-polarised, 4 steps): 9.8 min on 16 vCPUs (Intel Xeon)"}, {"method": "r²SCAN0", "program": "our DFT code", "values": {"volume": 18.36, "a": 6.04}, "magnetic_order": "ferromagnetic", "vCPU_hours": 9.0, "longest_run": "Our DFT code, r²SCAN0 relaxation (12 atoms, 54 k-points, spin-polarised, 6 steps): 8.7 min on 16 vCPUs (Intel Xeon)"}, {"method": "r²SCANh", "program": "our DFT code", "values": {"volume": 18.4, "a": 6.044}, "magnetic_order": "ferromagnetic", "vCPU_hours": 7.7, "longest_run": "Our DFT code, r²SCANh relaxation (12 atoms, 54 k-points, spin-polarised, 5 steps): 4.5 min on 16 vCPUs (AMD EPYC)"}]}, "without_a_value": [{"methods": ["HSE06 in VASP"], "why": "It gave no result. The cell is over our size limit for HSE06 in VASP, which counts its volume, electrons and k-points."}]}